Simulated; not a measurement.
{"formula": "SrVOF5", "space_group": "Pbcm", "property": "refractive index and optical absorption", "method": {"name": "r²SCAN by independent particles, moved to HSE06's gap, without excitons, local fields, phonons or spin–orbit coupling", "program": "dft", "known_error": "In our tests on 54 crystals with direct gaps over 1.2 eV, it missed the refractive index measured below the gap by 3% on average, while Abbe numbers were about a quarter too high, and absorption near the edge was often only half the measured."}, "notes": ["The onsets share the error of HSE06's gap. In our tests on 35 oxides of early transition metals to which it gave over 4 eV, HSE06's gap was always wider than the measured one, mostly an edge of absorption, by 1.0 eV on average.", "The remaining notes are on the crystal's structure and ground state.", "In our tests on thirteen oxides of pentavalent V, the gap in r²SCAN was from 13% narrower than the measured one to 30% wider, and more often wider."], "values": {"refractive_index_at_long_wavelengths": 1.66, "electronic_permittivity": 2.75, "refractive_index_at_589_nm": 1.68, "refractive_index_at_589_nm_by_polarisation": {"along a": 1.72, "along b": 1.7, "along c": 1.63}, "birefringence_at_long_wavelengths": 0.08, "birefringence_at_589_nm": 0.087, "abbe_number": 39, "onset_of_direct_absorption_at_1_per_μm_eV": 5.18, "onset_above_band_gap_eV": 0.05, "onset_of_direct_absorption_at_10_per_μm_eV": 6.46, "direct_absorption_at_589_nm_per_μm": 0, "efficiency_of_an_ideal_solar_cell_0.5_μm_thick_by_direct_absorption_percent": 0.0}, "structure": {"cell": {"a": 4.754, "b": 9.703, "c": 9.34}, "sites": [["Sr", "4c", 0.0039, 0.25, 0], ["V", "4d", 0.3953, 0.5487, 0.25], ["O", "4d", 0.3532, 0.9441, 0.25], ["F", "4d", 0.0515, 0.6883, 0.25], ["F", "8e", 0.1778, 0.0315, 0.6105], ["F", "8e", 0.5132, 0.6694, 0.1108]], "relaxed_in": "r²SCAN", "starting_structure": "a guess, made by putting other elements into another crystal's structure, and relaxing or resizing it with learned potentials"}, "ground_state": {"method": "r²SCAN", "program": "dft", "energy_above_hull_meV_per_atom": 0, "magnetic_order": "none"}, "notes_on_the_results": {"notes": ["Every transition is moved up by 1.76 eV, which makes the least direct gap 5.14 eV, as in HSE06. That is also its band gap, to within 0.02 eV.", "The transition across r²SCAN's least direct gap, at Γ, is forbidden or nearly so: its Kane energy 2|p|²/m is under 0.01 eV. The first transition at that point whose mean Kane energy is 1 eV or more lies 1.51 eV higher.", "The polarisations' onsets lie close together: their spread, from where one reaches 1 per μm to where all do, is 0.03 eV.", "Up to 12 eV, the mean ε₂, smoothed, has 5 peaks, of which the lowest in energy and the most prominent are 0.35 at 5.9 eV, 4.8 at 6.8 eV, 4.3 at 9.6 eV and 2.3 at 10.5 eV."]}, "run_times": {"this_property": ["HSE06 single point with band energies (32 atoms, 12 k-points, bands at 4 k-points): 40 s on 16 vCPUs (AMD EPYC).", "r²SCAN single point with independent-particle optics, 2 runs (32 atoms, 54 k-points): 81 s (1 k-point for the optics, 90 empty bands) and 22 min (134 empty bands) on 4 vCPUs (AMD EPYC).", "Together these used 1.7 vCPU-hours."]}}